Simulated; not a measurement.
{"formula": "BiSI", "space_group": "Pnma", "property": "relaxed structure and ground state", "method": {"name": "r²SCAN", "program": "ABINIT 10.8.3", "in_general": "The crystal is relaxed with density functional theory in ABINIT, a plane-wave PAW code, using r²SCAN, a meta-GGA functional, with spin. DFT starts from a learned potential's guess (PET-MAD or PET-OMat) where that lies near the starting structure, and from the starting structure too where the guess goes far. A few collinear magnetic orders are tried wherever a moment survives, and the relaxation keeps the starting symmetry unless such an order lowers it. All this is at 0 K, for perfectly ordered crystals, without zero-point energy, spin–orbit coupling, a Hubbard U or long-range dispersion forces. ABINIT's PAW files are the JTH set, which was made with PBE.", "caveats": ["Spin–orbit coupling, which is left out, may narrow this gap. In our tests on 266 insulators with bismuth, pooled over methods from PBE and r²SCAN to hybrids and G₀W₀, it took 0.45 eV off the gap in the median, and up to 1.7."]}, "values": {"volume_Å3_per_atom": 32.82, "density_g_per_cm3": 6.21, "formation_energy_eV_per_atom": -0.491, "band_gap_eV": 2.16, "least_direct_gap_eV": 2.17, "magnetic_order": "none"}, "structure": {"cell": {"a": 8.775, "b": 4.2, "c": 10.686}, "sites": [["Bi", "4c", 0.1187, 0.25, 0.1241], ["S", "4c", 0.3413, 0.25, 0.4589], ["I", "4c", 0.5155, 0.25, 0.8231]], "relaxed_in": "r²SCAN", "starting_structure": "a measured one from the Crystallography Open Database", "before_relaxation": {"space_group": "Pnma", "cell": {"a": 8.46, "b": 4.14, "c": 10.15}, "sites": [["Bi", "4c", 0.13, 0.25, 0.127], ["S", "4c", 0.325, 0.25, 0.46], ["I", "4c", 0.48, 0.25, 0.82]]}}, "measured": ["Measured at an unlisted temperature: a = 8.460 Å, b = 4.140 Å and c = 10.150 Å (Dönges, Zeitschrift für anorganische und allgemeine Chemie 263, 112, 1950; COD 1535800). The relaxed volume is 10.8% larger. In the measured cell, the relaxed fractional coordinates put every atom within 0.31 Å of its measured place."], "notes_on_the_results": {"notes": ["Relaxed BiSI: space group Pnma, 12 atoms in the primitive cell, 32.82 Å³ per atom, 6.21 g/cm³", "Neighbours: Bi has 3 S (1 at 2.59 and 2 at 2.77 Å) and 2 I at 3.21 Å. S has 3 Bi (1 at 2.59 and 2 at 2.77 Å). I has 2 Bi at 3.21 Å (82° apart). The shortest Bi–Bi distance is 3.97 Å.", "The strongest bonds, judged by their lengths, form chains, and the shortest contact between those is S–I at 3.69 Å.", "DFT ends in this structure both from the starting structure and from a learned potential's guess.", "Formation energy: −0.491 eV per atom, from rhombohedral Bi (space group R-3m), orthorhombic S₈ (space group Fddd) and solid I₂ (space group Cmce).", "Magnetism: no moments survive from a start with parallel spins.", "Band gap (r²SCAN): 2.16 eV, indirect, from a point near k = (0, 0.04, 0.38) to a point near k = (0.24, 0, 0.39). At their nearest, the two edges' k-points lie 0.19 Å⁻¹ apart. The least direct gap is 2.17 eV, at a point near k = (0.22, 0, 0.36). Spin–orbit coupling, which is left out, may narrow this gap. In our tests on 266 insulators with bismuth, pooled over methods from PBE and r²SCAN to hybrids and G₀W₀, it took 0.45 eV off the gap in the median, and up to 1.7. Here k is in the reciprocal axes of the conventional cell."]}, "run_times": {"this_calculation": ["ABINIT, r²SCAN single point, 2 runs (12 atoms, 16 k-points, spin-polarised, light settings): 4.0 to 6.1 min each on 16 vCPUs.", "The learned potential PET-OMat, finite-difference Hessian to precondition DFT's relaxation, 3 runs (12 atoms): 7 to 8 s each on 4 vCPUs (Intel Xeon), summing to 23 s.", "ABINIT, r²SCAN relaxation, 3 runs (12 atoms): from 11 min (16 k-points, 4 steps) to 23 min (8 k-points, 8 steps) on 16 vCPUs, summing to 54 min.", "ABINIT, r²SCAN single point with band energies (12 atoms, 36 k-points, bands at 141 k-points): 12 min on 16 vCPUs (AMD EPYC).", "Together these used 20 vCPU-hours."]}}